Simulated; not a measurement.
{"formula": "SrCaTi2O6", "space_group": "Cmcm", "property": "orbital make-up of the electronic states", "method": {"name": "r²SCAN, with Löwdin's projections of the states", "program": "our DFT code", "known_error": "In our tests on 61 crystals, our DFT code and VASP agreed within 0.05 eV on a centre and 1 point on a share nine times in ten, but another choice of orbitals often changes a share by 10 to 60% of itself, and typically moves a centre by 0.1 eV, or by 0.3 for an early metal's d and 0.7 for a metal's p."}, "notes": ["Our DFT code projects the states on free atoms' orbitals, made orthogonal by Löwdin's method, and our own script averages over energy, so counts and shares are approximate.", "A shell's centre is the mean energy of the middle 80% of its filled states, over all its element's atoms, and its marks are the means around their 10% and 90% points. Its count includes its share of the bonds, so a formally empty shell has one too.", "What a shell has below the lowest energy that is counted, as in the 2s bands of N, O and F, is left out, so its count can be short.", "Energies are from the valence-band top, and states are counted down to −12 eV. A shell may have gaps between its marks, so its centre is a mean and needn't be a level. Weight in a distant band can pull a mark far out, and the centre too.", "The shares of the highest filled and the lowest empty state are means over any states that are degenerate with them. Those within 0.3 eV can differ, since a flatter band nearby can outweigh that state.", "The rest of the states lies in shells that aren't named, such as most elements' outer s, or in no orbital, as between the atoms. Most metals' empty p shells aren't projected on, so their neighbours' counts and shares take in part of that weight.", "The empty d shells of Sr and Ca are projected on for the shares, and not for the counts.", "The d shells of Sr and Ca are wide enough to take in part of the neighbours' states, so their weight in the filled states can be too high.", "The remaining notes are on the crystal's structure and ground state.", "The gap in r²SCAN is typically 20 to 30% too narrow, by our tests."], "values": {"filled_shells": {"Ti 3d": {"electrons_per_atom": 2.0, "centre_eV": -3.24, "lower_mark_eV": -4.2, "upper_mark_eV": -1.5}, "O 2p": {"electrons_per_atom": 5.1, "centre_eV": -2.17, "lower_mark_eV": -4.0, "upper_mark_eV": -0.5}}, "shares_within_0.3_eV_of_the_valence_band_top_percent": {"O 2p": 96, "Sr 4d": 1, "Ca 3d": 1, "the rest": 1}, "shares_within_0.3_eV_of_the_conduction_band_bottom_percent": {"Ti 3d": 94, "O 2p": 4, "Sr 4d": 1, "Ca 3d": 1}, "shares_of_the_highest_filled_state_percent": {"O 2p": 97, "Ca 3d": 1, "Sr 4d": 1, "the rest": 1}, "shares_of_the_lowest_empty_state_percent": {"Ti 3d": 94, "O 2p": 3, "Sr 4d": 2, "Ca 3d": 1}}, "structure": {"cell": {"a": 7.717, "b": 7.737, "c": 7.742}, "sites": [["Sr", "4c", 0, 0.0093, 0.25], ["Ca", "4c", 0, 0.5115, 0.25], ["Ti", "8d", 0.25, 0.25, 0], ["O", "8e", 0.2229, 0, 0], ["O", "8f", 0, 0.2815, 0.0389], ["O", "8g", 0.2105, 0.7424, 0.25]], "relaxed_in": "r²SCAN", "starting_structure": "a calculated one from the Materials Project"}, "ground_state": {"method": "r²SCAN", "program": "our DFT code", "energy_above_hull_meV_per_atom": 15, "magnetic_order": "none"}, "run_times": {"this_property": ["Our DFT code, r²SCAN single point with density of states, 2 runs (20 atoms, 100 k-points, 700-point k-mesh for the density of states): 23 to 24 s each on 16 vCPUs (AMD EPYC).", "Of these, the runs added for the analysis of the shells (methods run: r²SCAN) used 6.1 vCPU-minutes.", "Of these, the runs added for the analysis of the band edges (methods run: r²SCAN) used 6.4 vCPU-minutes.", "A calculation may also rest on runs that weren't added for it."]}}